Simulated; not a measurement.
{"formula": "BaSrCu2Se2F2", "space_group": "P4mm", "property": "point defect", "of": {"defect": "interstitial H"}, "method": {"name": "HSE06 supercell at one k-point, with the atoms held where r²SCAN left them after a search in PBEsol, and corrected for its size", "program": "VASP 6.6.1, with our DFT code for the band gap and the permittivities, and pydefect 0.10.1 for the correction", "known_error": "Hydrogen's levels were 0.09 eV from measured ones on average in eight semiconductors."}, "notes": ["Charges from +1 to −1 were calculated, in a supercell of 64 atoms whose images lie 11.7 Å apart. There, at one mean-value k-point, away from Γ, VASP relaxed twelve defect structures with PBEsol, and then, with r²SCAN, the best at each charge that the defect held. A relaxation stops, often at its first step in the second functional, once it is predicted to gain under 4 meV more in the first or 8 meV in the second, and that gain is counted. One that runs out of steps may have up to 50 meV left. The size correction (after Kumagai and Oba) uses a static permittivity of 11.9 to 13.1 by axis.", "Only its likeliest places were calculated, so a lower one may have been missed. Only the nearest neighbours are listed, so longer bonds may be left out.", "The remaining notes are on the crystal's structure and ground state.", "r²SCAN puts Cu's and Ag's filled d levels too high, so such a compound's gap is typically 0.6 to 1.1 eV too narrow, and can close."], "caution": "Some of these results are doubtful; see the notes after them.", "structure": {"cell": {"a": 4.134, "c": 9.022}, "sites": [["Ba", "1a", 0, 0, 0], ["Sr", "1b", 0.5, 0.5, 0.3323], ["Cu", "2c", 0.5, 0, 0.659], ["Se", "1a", 0, 0, 0.501], ["Se", "1b", 0.5, 0.5, 0.8199], ["F", "2c", 0.5, 0, 0.1803]], "relaxed_in": "r²SCAN", "starting_structure": "a calculated one from the Open Quantum Materials Database"}, "values": {"host_band_gap_eV": 2.53, "stable_charges": [1, -1], "further_charges_may_be_stable": true, "transition_levels": [{"charges": "+1/-1", "above_valence_band_eV": 1.12, "below_conduction_band_eV": 1.41}]}, "ground_state": {"method": "r²SCAN", "program": "our DFT code", "energy_above_hull_meV_per_atom": 6, "magnetic_order": "none"}, "notes_on_the_results": {"notes": ["VASP then ran HSE06 on three of the defect's structures and on the perfect cell, with the atoms held. Those are the states that were stable in r²SCAN or might become so, and the hybrid hasn't tested any other charge. The valence-band top is the perfect cell's highest level, moved by r²SCAN's step from its k-point to the true top, and the gap of 2.5 eV is HSE06's by our DFT code.", "As the Fermi level rises through the gap, the defect's charge goes from +1 to −1. (+1/−1) lies 1.12 eV above the valence-band top and 1.41 eV below the conduction-band bottom. It takes more than one electron at once, but there the charge 0 lies 0.04 eV higher, so near that a negative U isn't shown.", "Counting from the valence-band top, the study from r²SCAN's energies, in the same gap, has (+1/0) at 0.95 eV; (0/−1) at 1.34 eV.", "At a charge of +1, it has 1 Se at 1.54 Å. At a charge of −1, it has 4 Cu at 1.78 to 1.98 Å and 1 Sr at 2.29 Å.", "HSE06 often makes so wide a gap too narrow, by a few tenths of an eV or, in the widest, by over 2 eV, so levels may lie further from one edge or both than is given, and one just inside the true gap may be missed."]}, "run_times": {"this_property": ["Our DFT code, r²SCAN single point (8 atoms, 64 k-points): 7 s on 4 vCPUs (Intel Xeon).", "Our DFT code, HSE06 single point (8 atoms, 64 k-points): 15 s on 16 vCPUs (AMD EPYC).", "Our DFT code, r²SCAN single point with band energies (8 atoms, 128 k-points, bands at 4 k-points): 12 s on 4 vCPUs (Intel Xeon).", "Our DFT code, r²SCAN DFPT Γ-point phonons, permittivity and Born charges with their ground state (8 atoms, 100 k-points, further k-points of its own for the field's response): 36 s on 16 vCPUs (AMD EPYC).", "pydefect, finite-size charge corrections, 14 runs: 2 to 3 s each on 4 vCPUs, summing to 30 s.", "Its runs, timed or not, include those on the perfect crystal, and the semilocal search for the defect's structures."]}}